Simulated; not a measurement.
{"material": "GaN with Sr on 25% of the cation sites and Ge on 25% of the cation sites, stress-free", "wanted": "its permittivity, stiffness and piezoelectric constants", "series": ["GaN with 12 X on cation sites and 12 Ge on cation sites, in a cell of 48 formula units, stress-free: the element X changes", "GaN with 12 Sr on cation sites and 12 X on cation sites, in a cell of 48 formula units, stress-free: the element X changes", "GaN with n Sr on cation sites and n Ge on cation sites, in a cell of 48 formula units, stress-free: the number n changes"], "method": "Plane-wave PAW DFT in our DFT code, at 0 K, in a neutral periodic cell of 48 formula units, Ga24Sr12Ge12N48, with a smooth cutoff centred at 570 eV (510 in HSE06). Structures were searched with the learned potential PET-MAD, and relaxed on the forces of r²SCAN+rVV10. The cations are in one fixed quasi-random arrangement. The cell's a and c are relaxed, and it keeps its hexagonal shape. Values in r²SCAN, PBEsol, LDA and HSE06 are each relaxed again in that functional, on its own lattice. Gaps are between the last filled and the first empty level on four k-points that include Γ, after a search for lower electronic states. Optical permittivities and Born charges are by perturbation theory, on k-points that our DFT code refines. The ions' harmonic response, the stiffness and the Berry phases are by finite differences on a shifted 2×2×2 k-mesh, and in HSE06 on those four points.", "definitions": "Permittivities are relative and at fixed strain, stiffnesses are at fixed field, and piezoelectric constants are the proper ones. All are those of one domain, with no part from moving walls, hopping defects or a change of phase. Axis 3 is c, from a cation to the anion that it bonds along c, and the tensors are averaged about it. d33f = e33/C33 and e31f = e31 − e33·C13/C33 are a clamped film's, kt² = e33²/(e33² + ε₀·ε33·C33), and the sound speed is the longitudinal one at open circuit. The effective polar frequency is that at which one vibration with all the Born charges' strength would give the ions' part of the permittivity. The shifts are means along axis 3, for a field or a strain along it, and linearity is tested only there. Coordinations are Hoppe's effective ones.", "known_errors": ["Mean errors of r²SCAN+rVV10 against measurements at room temperature, with marks that were set beforehand: undoped wurtzites' stiffness, 5% on 15 values (mark 10%); undoped wurtzites' piezoelectric constants, 17% on 6 values (mark 20%); undoped wurtzites' static permittivity, 8% on 5 values (mark 15%); d33 in wurtzite alloys other than AlScN, 57% on 4 values (mark 30%), which misses; their gain in d33, 37% on 6 changes with doping (mark 50%); wurtzites' optical permittivity, 12% on 11 values (mark 10%) and 37% on 5 changes with doping (mark 50%), which misses.", "For GaN alone, the sizes were off by these amounts: static permittivity +0 to +1% (2 values); stiffness −2 to +5% (5 values); optical permittivity +1% (1 value).", "Most alloys' measured values are films' or resonators', and laboratories differ by up to about half, so that error may not all be the method's. Strained films, GaN's piezoelectric constants and hosts other than AlN, GaN and ZnO weren't checked against measurements.", "Against denser k-meshes, in three alloys, the semilocal permittivities, stiffnesses and e33 moved by 0.2% at most, and the shears' e by under 2%.", "In 8 polar cells VASP, along our DFT code's patterns of shifts, differed on average by 12.6% in the ions' part of ε33, 1.2% in e33 and 0.3% in C33.", "In 12 nitride alloys, the standard deviation between two or three quasi-random arrangements was 0 to 8% in e33, 1 to 12% in d33f and 0 to 5% in ε33."], "doubts": ["Some of these results are doubtful; see the notes after them."], "phases": {"wurtzite": {"static_permittivity_33": {"r²SCAN+rVV10": 13.87, "r²SCAN": 14.05, "LDA": 14.22, "HSE06": 13.4}, "static_permittivity_11": {"r²SCAN+rVV10": 12.69, "r²SCAN": 12.99, "LDA": 12.91, "HSE06": 12.3}, "optical_permittivity_33": {"r²SCAN+rVV10": 6.03, "r²SCAN": 6.0, "LDA": 6.55, "HSE06": 5.44}, "optical_permittivity_11": {"r²SCAN+rVV10": 6.01, "r²SCAN": 5.98, "LDA": 6.51, "HSE06": 5.43}, "e33_C_per_m2": {"r²SCAN+rVV10": 0.86, "r²SCAN": 0.77, "LDA": 0.91, "HSE06": 0.82}, "e31_C_per_m2": {"r²SCAN+rVV10": -0.21, "r²SCAN": -0.1, "LDA": -0.3, "HSE06": -0.07}, "e15_C_per_m2": {"r²SCAN+rVV10": -0.16, "r²SCAN": -0.1, "LDA": -0.22, "HSE06": -0.1}, "d33_pm_per_V": {"r²SCAN+rVV10": 5.4, "r²SCAN": 4.6, "LDA": 6.0, "HSE06": 4.6}, "d31_pm_per_V": {"r²SCAN+rVV10": -2.2, "r²SCAN": -1.7, "LDA": -2.6, "HSE06": -1.5}, "d15_pm_per_V": {"r²SCAN+rVV10": -2.9, "r²SCAN": -1.8, "LDA": -3.8, "HSE06": -1.7}, "d33f_pm_per_V": {"r²SCAN+rVV10": 3.8, "r²SCAN": 3.44, "LDA": 3.98, "HSE06": 3.54}, "e31f_C_per_m2": {"r²SCAN+rVV10": -0.53, "r²SCAN": -0.38, "LDA": -0.65, "HSE06": -0.35}, "thickness_coupling_kt2_percent": {"r²SCAN+rVV10": 2.6, "r²SCAN": 2.1, "LDA": 2.8, "HSE06": 2.4}, "C33_GPa": {"r²SCAN+rVV10": 227, "r²SCAN": 225, "LDA": 228, "HSE06": 231}, "C11_GPa": {"r²SCAN+rVV10": 201, "r²SCAN": 191, "LDA": 208, "HSE06": 194}, "C12_GPa": {"r²SCAN+rVV10": 105, "r²SCAN": 98, "LDA": 108, "HSE06": 95}, "C13_GPa": {"r²SCAN+rVV10": 85, "r²SCAN": 82, "LDA": 88, "HSE06": 82}, "C44_GPa": {"r²SCAN+rVV10": 57, "r²SCAN": 56, "LDA": 57, "HSE06": 59}, "sound_speed_along_c_km_per_s": {"r²SCAN+rVV10": 6.47, "r²SCAN": 6.46, "LDA": 6.42, "HSE06": 6.54}, "gap_eV": {"r²SCAN+rVV10": 0.52, "r²SCAN": 0.53, "PBEsol": 0.21, "LDA": 0.33, "HSE06": 1.4}, "lattice_constants_A": {"r²SCAN+rVV10": [3.386, 5.351], "r²SCAN": [3.397, 5.367], "PBEsol": [3.39, 5.356], "LDA": [3.356, 5.306], "HSE06": [3.394, 5.358]}, "no_value": {"PBEsol": "Its gap is under 0.3 eV, so no response was calculated."}, "what_explains_them_in_r²SCAN+rVV10": {"c_over_a": 1.58, "mean_u": 0.3833, "least_and_most_buckling_of_a_column_A": [0.07, 0.89], "volume_per_cation_site_A3": 26.57, "density_g_per_cm3": 5.558, "by_element": {"Ga": {"coordination": 3.7, "bond_A": 1.958, "bader_charge_e": 1.62, "born_charge_11_33_e": [2.74, 2.82], "shift_against_N_pm_per_MV_per_cm": 0.43, "shift_against_N_pm_per_percent_of_strain": 0.65}, "Sr": {"coordination": 4.2, "bond_A": 2.449, "bader_charge_e": 1.46, "born_charge_11_33_e": [2.32, 2.38], "shift_against_N_pm_per_MV_per_cm": 0.59, "shift_against_N_pm_per_percent_of_strain": 2.32}, "Ge": {"coordination": 3.7, "bond_A": 1.881, "bader_charge_e": 1.99, "born_charge_11_33_e": [3.2, 3.13], "shift_against_N_pm_per_MV_per_cm": 0.23, "shift_against_N_pm_per_percent_of_strain": 0.38}, "N": {"coordination": 3.0, "bond_A": 1.935, "bader_charge_e": -1.67, "born_charge_11_33_e": [-2.75, -2.79]}}, "largest_shear_stress_that_the_held_shape_leaves_GPa": 1.7, "effective_polar_frequency_11_33_per_cm": [429, 400], "ions'_part_of_the_permittivity_33": {"linear": 7.84, "between fields of ±1 MV/cm": 7.85}, "with_the_ions_clamped": {"e33_C_per_m2": -0.71, "C33_GPa": 336}, "ions'_part_of_e33_C_per_m2": {"linear": 1.57, "between strains of ±0.5%": 1.57}}}}, "changes": {"from": "GaN, stress-free", "the wurtzite phase's static permittivity along c": {"r²SCAN+rVV10": 3.33, "r²SCAN": 3.42, "LDA": 3.52, "HSE06": 3.12, "methods_agree_on_the_sign": "yes"}, "the wurtzite phase's e33, in C/m²": {"r²SCAN+rVV10": 0.07, "r²SCAN": 0.04, "LDA": 0.1, "HSE06": 0.05, "methods_agree_on_the_sign": "yes"}, "the wurtzite phase's d33 with its plane clamped, in pm/V": {"r²SCAN+rVV10": 1.84, "r²SCAN": 1.62, "LDA": 2.0, "HSE06": 1.62, "methods_agree_on_the_sign": "yes"}, "the wurtzite phase's thickness coupling kt², in %": {"r²SCAN+rVV10": 1.0, "r²SCAN": 0.7, "LDA": 1.1, "HSE06": 0.8, "methods_agree_on_the_sign": "yes"}, "the wurtzite phase's C33, in GPa": {"r²SCAN+rVV10": -177, "r²SCAN": -174, "LDA": -181, "HSE06": -170, "methods_agree_on_the_sign": "yes"}}, "r²SCAN+rVV10_structure_of_the_wurtzite_phase": {"cell_A": [[10.158, 0.0, 0.0], [0.0, 11.73, 0.0], [0.0, 0.0, 10.703]], "fractional_positions": {"Ga": "0.0052 0.9857 0.9987; 0.1708 0.2528 0.0018; 0.9858 0.0059 0.5019; 0.1250 0.2530 0.5086; 0.9729 0.1706 0.7561; 0.1374 0.4038 0.7433; 0.9800 0.6639 0.2494; 0.9956 0.5066 0.5064; 0.0002 0.6570 0.7402; 0.3387 0.1896 0.2579; 0.5115 0.4266 0.2606; 0.5248 0.2511 0.4964; 0.5091 0.9459 0.2686; 0.5191 0.9046 0.7553; 0.8229 0.2691 0.9890; 0.6797 0.0004 0.5067; 0.8344 0.2520 0.5057; 0.6710 0.1608 0.7429; 0.8325 0.4233 0.7403; 0.6675 0.5028 0.0087; 0.8170 0.9184 0.2642; 0.6686 0.5065 0.4988; 0.8345 0.7556 0.4974; 0.6752 0.6687 0.7368", "Sr": "0.9903 0.1665 0.2206; 0.1570 0.4406 0.2491; 0.1618 0.9059 0.2407; 0.1453 0.9001 0.7568; 0.3662 0.0010 0.9907; 0.3394 0.0170 0.5033; 0.3209 0.1767 0.7389; 0.5354 0.3918 0.7662; 0.3200 0.4931 0.0066; 0.3501 0.6416 0.7248; 0.7164 0.0128 0.9990; 0.8264 0.7441 0.9910", "Ge": "0.9891 0.4972 0.9866; 0.1734 0.7380 0.0108; 0.1507 0.7558 0.4995; 0.5086 0.2627 0.0182; 0.5017 0.7421 0.9924; 0.3451 0.6684 0.2630; 0.3235 0.4027 0.5137; 0.5123 0.7651 0.4963; 0.6663 0.1781 0.2574; 0.8177 0.4289 0.2471; 0.6604 0.6739 0.2579; 0.8418 0.9217 0.7347", "N": "0.9490 0.9734 0.1644; 0.1945 0.2545 0.1761; 0.9839 0.1658 0.4450; 0.1449 0.4151 0.4645; 0.9641 0.0234 0.6755; 0.1092 0.2541 0.6847; 0.9895 0.1658 0.9485; 0.1184 0.4009 0.9306; 0.9473 0.5152 0.1628; 0.1672 0.6915 0.1844; 0.9947 0.6653 0.4326; 0.1340 0.9077 0.4728; 0.9883 0.5000 0.6871; 0.1485 0.7136 0.6591; 0.0367 0.6451 0.9275; 0.1626 0.8924 0.9954; 0.3552 0.0283 0.2442; 0.5139 0.2584 0.2065; 0.3262 0.2419 0.4506; 0.5125 0.4156 0.4489; 0.3588 0.9745 0.7362; 0.5276 0.2136 0.6593; 0.3531 0.2149 0.9528; 0.5248 0.4115 0.9953; 0.3699 0.5216 0.2308; 0.5054 0.7507 0.1885; 0.3355 0.7205 0.4299; 0.5384 0.9095 0.4400; 0.3166 0.4346 0.6813; 0.5382 0.7585 0.6639; 0.3352 0.6938 0.9519; 0.5585 0.8763 0.9343; 0.6669 0.0233 0.2202; 0.7925 0.2829 0.1783; 0.6800 0.1703 0.4324; 0.8324 0.4235 0.4266; 0.6814 0.9948 0.6937; 0.8187 0.2618 0.6907; 0.6588 0.2036 0.9267; 0.8284 0.4326 0.9311; 0.6691 0.5178 0.2040; 0.8125 0.7514 0.2217; 0.6562 0.6698 0.4346; 0.8318 0.9164 0.4455; 0.6971 0.5197 0.6711; 0.8410 0.7566 0.6856; 0.6239 0.6393 0.9187; 0.8884 0.9107 0.8930"}}, "notes_on_the_results": {"doubts": ["In r²SCAN+rVV10, r²SCAN and LDA the wurtzite phase's gap is under 0.6 eV, where a functional's error in the gap can weigh heavily on the responses."]}, "run_times": ["one phase's search with PET-MAD, and its r²SCAN+rVV10 relaxations in our DFT code, 2 runs (96 atoms): 442 to 454 s each on 8 vCPUs (Intel Xeon).", "r²SCAN+rVV10 relaxations and responses to fields and strains, for 1 phase, in our DFT code (96 atoms): 8,832 s on 16 vCPUs (AMD EPYC).", "the phases relaxed again in r²SCAN, in our DFT code, with steps from PET-MAD (96 atoms): 113 s on 8 vCPUs (Intel Xeon).", "r²SCAN relaxations and responses to fields and strains, for 1 phase, in our DFT code (96 atoms): 8,953 s on 16 vCPUs (Intel Xeon).", "the phases relaxed again in PBEsol, in our DFT code, with steps from PET-MAD (96 atoms): 75 s on 8 vCPUs (AMD EPYC).", "PBEsol relaxations and responses to fields and strains, for 1 phase, in our DFT code (96 atoms): 55 s on 16 vCPUs (AMD EPYC).", "the phases relaxed again in LDA, in our DFT code, with steps from PET-MAD (96 atoms): 144 s on 8 vCPUs (Intel Xeon).", "LDA relaxations and responses to fields and strains, for 1 phase, in our DFT code (96 atoms): 1,839 s on 16 vCPUs (AMD EPYC).", "HSE06 relaxations and responses to fields and strains, for 1 phase, in our DFT code (96 atoms): 16,032 s on 16 vCPUs (Intel Xeon 6975P-C)."]}